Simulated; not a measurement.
{"formula": "Gd3Mg3TlIn2", "space_group": "P-62m", "property": "electric field gradients and quadrupole couplings", "method": {"name": "r²SCAN", "program": "dft", "known_error": "In our tests on 74 crystals, none a known magnet or with a U, 83 quadrupole couplings lay typically 10% from the measured ones, but small ones can be far off, and in four salts with nearly degenerate d orbitals Fe's Mössbauer splittings were mostly 1.6 to 3 times too large."}, "notes": ["The gradients are for atoms at rest. Vzz is the tensor's principal value of largest size. A coupling is the size of eQVzz/h, for the isotope's tabulated quadrupole moment Q (Stone, IAEA, INDC(NDS)-0833, 2021).", "Spin–orbit coupling is left out, which can move the gradients at and beside Gd, Tl and In. In our tests it moved some heavy elements' by next to nothing, and Bi's in Bi₂Se₃ by over half.", "The gradient at Gd is less sure than the known error says: in our tests on three metals, Gd's was 0.4 to 1.6 times the measured one.", "We haven't compared a gradient at Tl with measurement, so the known error doesn't cover it.", "The remaining notes are on the crystal's structure and ground state.", "r²SCAN can choose the wrong magnetic order in a metal."], "caution": "Some of these results are doubtful; see the notes after them.", "structure": {"cell": {"a": 7.591, "c": 4.677}, "sites": [["Gd", "3f", 0.4292, 0, 0], ["Mg", "3g", 0.7574, 0, 0.5], ["Tl", "1a", 0, 0, 0], ["In", "2d", "1/3", "2/3", 0.5]], "relaxed_in": "r²SCAN", "starting_structure": "a calculated one from the Open Quantum Materials Database"}, "values": {"sites": {"Gd": {"Vzz_1e21_V_per_m2": 12.2, "asymmetry": 0.96, "isotope": "155Gd", "quadrupole_coupling_size_MHz": 376, "highest_NQR_line_MHz": 215}, "Mg": {"Vzz_1e21_V_per_m2": -0.37, "asymmetry": 0.87, "isotope": "25Mg", "quadrupole_coupling_size_MHz": 1.78, "highest_NQR_line_MHz": 0.48}, "Tl": {"Vzz_1e21_V_per_m2": -7.01, "asymmetry": 0.18}, "In": {"Vzz_1e21_V_per_m2": -8.61, "asymmetry": 0.02, "Vzz_axis": "along c", "isotope": "115In", "quadrupole_coupling_size_MHz": 161, "highest_NQR_line_MHz": 26.8}}}, "ground_state": {"method": "r²SCAN", "program": "dft", "energy_above_hull_meV_per_atom": 1, "magnetic_order": "antiferromagnetic", "kind_of_order_is_decided_in_this_method": false}, "notes_on_the_results": {"notes": ["By Löwdin's projections, In's p orbital along the axis of Vzz holds 1.04 electrons, and the two across it 1.04 each on average. These counts move charge from anions to cations, so they compare only between sites with like neighbours, and to about 0.03 electron. In our tests an imbalance of under 0.2 electron followed the gradient poorly.", "At Gd, Mg and Tl, a coarser mesh of k-points may change the gradient by up to a quarter, or by 0.04 × 10²¹ V/m² where it is small.", "The gradients are those of the magnetic state, whose order, uneven filling of the orbitals or slight distortion can give a site a gradient or an asymmetry that the structure's symmetry forbids. Where it makes a site's atoms differ, the largest is given. Vzz runs from −8.61 to −7.46 at In, from +11.3 to +12.2 at Gd and from −0.37 to −0.33 at Mg. An NQR line leaves out the hyperfine field of that order, which would split it.", "Where the asymmetry is near 1, Vzz's sign and axis say little.", "The remaining notes are on the crystal's structure and ground state.", "The magnetic order is undecided, since the lowest states are too close to rank with confidence."]}, "run_times": {"this_property": ["r²SCAN single point with electric field gradients, 2 runs (18 atoms, spin-polarised): 94 s (192 k-points) and 2.8 min (432 k-points) on 16 vCPUs (Intel Xeon).", "r²SCAN single point (18 atoms, 264 k-points, spin-polarised): 3.2 min on 16 vCPUs (Intel Xeon).", "Together these used 2.0 vCPU-hours."]}}